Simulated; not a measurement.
{"material": "amorphous Ga₃₆Sn₂₄In₂₀Zn₂₀ oxide", "nominal_atomic_percent": {"Ga": 14.29, "In": 7.94, "O": 60.32, "Sn": 9.52, "Zn": 7.94}, "how_its_cells_were_made": "The learned potential PET-MAD-S 1.6 cooled 6 melts of about 99 atoms (starting temperature 3100 to 4000 K) at 69 to 87 K/ps, with its pressure corrected to DFT's, to 45% of their starting temperature, and then to 300 K in a few ps. VASP, in r²SCAN+rVV10 without spin, then relaxed each glass's atoms and volume at 0 K. Springs kept the hot anions from pairing. So fast a quench leaves more disorder than a real glass has, and the composition may really crystallise or unmix.", "cell": "Number 1 of 6. One cell's values scatter about the glass's.", "atoms_in_the_cell": {"Ga": 14, "In": 8, "O": 59, "Sn": 9, "Zn": 8}, "structure": {"method": "A learned potential's quench, last relaxed in r²SCAN+rVV10 by our DFT code.", "cubic_cell_side_angstrom": 10.641, "positions_angstrom": {"Ga": [[8.13, 1.23, 5.78], [4.61, 8.17, 2.79], [10.32, 0.93, 3.21], [9.31, 6.51, 6.85], [1.47, 5.66, 7.46], [8.6, 9.48, 7.66], [1.36, 4.77, 10.6], [9.73, 6.23, 3.78], [6.49, 7.62, 0.22], [1.22, 1.28, 9.67], [9.82, 3.0, 0.86], [6.62, 6.87, 7.92], [0.95, 4.12, 3.3], [2.57, 10.4, 4.0]], "In": [[4.48, 4.79, 1.98], [6.83, 1.36, 9.17], [0.65, 8.74, 2.08], [4.27, 9.37, 8.91], [2.48, 7.15, 4.36], [6.23, 3.71, 7.11], [3.37, 4.05, 5.26], [3.53, 1.35, 7.02]], "O": [[3.79, 0.97, 2.97], [9.53, 7.38, 5.24], [5.75, 7.61, 6.35], [1.34, 0.21, 2.55], [10.32, 4.02, 9.95], [0.83, 3.69, 1.5], [2.1, 0.38, 5.72], [2.76, 8.03, 9.34], [5.92, 6.04, 1.02], [1.0, 5.95, 3.6], [0.02, 9.19, 10.53], [8.32, 4.17, 1.18], [3.16, 5.28, 0.48], [0.4, 1.88, 8.14], [5.28, 3.56, 0.13], [0.74, 6.52, 0.24], [5.13, 8.75, 1.17], [2.68, 8.0, 2.16], [5.8, 5.28, 8.66], [9.48, 10.04, 2.36], [6.9, 1.75, 7.13], [2.95, 3.86, 3.21], [7.56, 5.62, 6.62], [9.39, 2.55, 6.37], [8.31, 10.51, 9.09], [9.19, 2.14, 2.42], [7.64, 5.64, 3.62], [5.11, 0.35, 9.93], [4.48, 6.43, 3.57], [10.42, 9.75, 7.37], [4.56, 2.27, 5.47], [8.34, 7.71, 7.88], [6.51, 8.14, 3.86], [5.28, 4.76, 5.61], [4.53, 2.73, 8.27], [7.38, 1.05, 0.62], [2.16, 4.77, 8.85], [5.92, 3.43, 2.76], [1.26, 8.85, 4.24], [7.34, 2.42, 4.59], [2.21, 10.58, 8.79], [3.96, 9.06, 4.35], [2.6, 5.89, 6.03], [7.93, 6.41, 10.1], [0.87, 2.35, 4.01], [10.34, 4.98, 7.17], [9.87, 0.44, 5.0], [4.69, 10.19, 7.01], [9.76, 4.38, 3.84], [7.69, 8.89, 0.85], [7.67, 10.03, 6.16], [7.8, 3.37, 9.01], [2.44, 2.11, 0.11], [6.28, 0.04, 3.93], [10.3, 1.32, 0.09], [2.1, 3.02, 6.53], [5.86, 8.06, 9.16], [0.57, 7.28, 7.63], [9.58, 7.37, 2.32]], "Sn": [[1.0, 8.86, 8.77], [5.45, 1.8, 3.81], [7.99, 3.68, 3.16], [6.28, 6.3, 4.87], [5.79, 9.45, 5.45], [6.92, 4.69, 10.44], [0.62, 1.78, 5.97], [9.68, 3.38, 8.19], [8.99, 10.41, 0.37]], "Zn": [[4.04, 4.63, 9.31], [10.5, 9.14, 5.5], [2.35, 1.99, 2.07], [2.66, 7.16, 0.42], [8.07, 8.62, 2.8], [6.03, 10.41, 1.02], [4.21, 2.07, 10.15], [9.53, 6.63, 0.42]]}}, "density": {"method": "The volume that VASP's r²SCAN+rVV10 gave after the learned potential's quench.", "known_error": "It was 4% from the measured density (root mean square) in 45 oxide glasses and dense films.", "g_per_cm3": 6.11}, "thermal_conductivity": {"method": "Calculated by the harmonic theory of Allen and Feldman, in r²SCAN+rVV10 without spin, by our plane-wave PAW DFT code. That relaxed the cell's atoms again at its volume, to 0.003 eV/Å, and found its force constants by perturbation theory, at 500 eV and Γ. They were interpolated to 4×4×4 wavevectors, with the long-ranged forces of the Born charges. A mode's diffusivity sums its couplings to the others by the heat flux, and we gave that sum's delta function a Gaussian's standard deviation of 1.1 meV, which is four spacings of the lower half of the modes. The modes have Bose–Einstein statistics, and the structure is frozen at every temperature. Anharmonicity, the long free paths of sound waves, any electrons' heat and a film's interfaces are left out.", "known_error": "It usually reads low, and it failed its check on films. For about 55 bulk oxide glasses at room temperature, it gave a median 0.8 of the measured value, and 0.65 to 1.1 for eight in ten. About a quarter of those were measured as diffusivities, which we multiplied by our own heat capacities. For 19 oxide and nitride films the median was 0.8 too, but that range was 0.5 to 1.6, and it predicted the changes between one laboratory's films no better than assuming none. In–Zn and In–Ga–Zn oxides read 0.45 to 0.75, and no oxide of Hf or Zr could be checked. Other temperatures are nearly unchecked, and the cold values can be much lower still, as Si₃N₄'s was at 100 K.", "at_300_k_w_per_m_k": 0.842, "along_x_y_and_z_at_300_k_w_per_m_k": [0.902, 0.839, 0.784], "by_temperature_w_per_m_k": {"100 K": 0.466, "150 K": 0.618, "200 K": 0.721, "250 K": 0.792, "300 K": 0.842, "400 K": 0.902, "500 K": 0.935, "600 K": 0.955}}, "dielectric_response": {"method": "Perturbation theory in r²SCAN+rVV10 by our DFT code, on a shifted 2×2×2 mesh, with the ions' part from the harmonic modes at Γ. One soft mode can dominate that part in a cell.", "known_error": "These weren't themselves checked against measurements. In 356 oxide cells both constants were a median 2% above those of a method in VASP, whose static constant erred by about 25% against measured oxides. That one was 1.6 to 1.8 times too high for five of nine films with much La or Zr, and only 0.4 to 0.6 of the four highest measured constants, those of Nb₂O₅, SrTa₂O₆, LaLuO₃ and a bismuth borate.", "electronic_dielectric_constant": 4.1, "static_dielectric_constant": 13.8, "mean_born_charges_e": {"Ga": 3.03, "In": 3.28, "O": -2.07, "Sn": 4.0, "Zn": 2.15}}, "run_times": ["r²SCAN+rVV10 relaxation, perturbation theory with a field and Allen–Feldman sums in our DFT code (98 atoms): 582 s on 16 vCPUs (AMD EPYC)."]}